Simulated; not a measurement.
{"formula": "ZrNi5", "space_group": "F-43m", "property": "sound speeds, the Debye temperature, and rough estimates of the thermal conductivity", "method": {"name": "Christoffel's equation for sound, starting from the crystal as relaxed in OFR2", "program": "VASP 6.6.1", "in_general": "The elastic constants, from strained cells in the ground state's own method, give the speeds and the Debye temperature. Cahill's model gives the conductivity of a glass, and Slack's formula a rough one for the crystal, with no scattering calculated and the anharmonicity guessed from Poisson's ratio. In our test on 51 measured crystals, with r²SCAN's elastic constants, Slack's was typically off by a factor of 2.6, either way. The ground state's own program gives the stresses. Our own scripts fit the elastic constants to them, and apply the published formulas."}, "values": {"longitudinal_sound_speed_of_a_polycrystal_in_km/s": null, "shear_sound_speed_of_a_polycrystal_in_km/s": null, "Debye_mean_of_the_sound_speeds_in_km/s": null, "highest_sound_speed_in_any_direction_in_km/s": null, "lowest_sound_speed_in_any_direction_in_km/s": null, "acoustic_impedance_of_a_polycrystal_in_MRayl": null, "Debye_temperature_from_the_elastic_constants_in_K": null, "least_lattice_thermal_conductivity_at_300_K_by_Cahill's_model_in_W/(m_K)": null, "lattice_thermal_conductivity_at_300_K_by_Slack's_formula_in_W/(m_K)": null}, "structure": {"cell": {"a": 6.616}, "sites": [["Zr", "4a", 0, 0, 0], ["Ni", "4c", 0.25, 0.25, 0.25], ["Ni", "16e", 0.6238, 0.6238, 0.6238]], "relaxed_in": "OFR2", "starting_structure": "a calculated one from the Materials Project"}, "notes_on_the_results": {"notes": ["Sound, from the elastic constants by VASP's OFR2: not settled, since a strained cell's calculation failed."]}, "run_times": {"this_calculation": ["The learned potential PET-OMat, finite-difference Hessian to precondition DFT's relaxation (6 atoms): 13 s on 4 vCPUs (AMD EPYC).", "VASP, OFR2 relaxation in a fixed cell for the elastic constants, with its SCF unconverged, 4 runs (6 atoms, 15×15×15 k-mesh, spin-polarised): 2.7 to 6.3 h each on 32 vCPUs, summing to 16 h.", "VASP, check of an input that wasn't run for the elastic constants, unfinished, 2 runs: 2 s each on 32 vCPUs (Intel Xeon).", "Together these used 525 vCPU-hours."]}}